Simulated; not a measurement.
{"formula": "Sc2MnFeGe2", "space_group": "Ibam", "property": "orbital make-up of the electronic states", "method": {"name": "r²SCAN, with Löwdin's projections of the states", "program": "our DFT code", "known_error": "In our tests on 61 crystals, our DFT code and VASP agreed within 0.05 eV on a centre and 1 point on a share nine times in ten, but another choice of orbitals often changes a share by 10 to 60% of itself, and typically moves a centre by 0.1 eV, or by 0.3 for an early metal's d and 0.7 for a metal's p."}, "notes": ["Our DFT code projects the states on free atoms' orbitals, made orthogonal by Löwdin's method, and our own script averages over energy, so counts and shares are approximate.", "A shell's centre is the mean energy of the middle 80% of its filled states, over all its element's atoms, and its marks are the means around their 10% and 90% points. Its count includes its share of the bonds, so a formally empty shell has one too.", "Energies are from the Fermi level, and states are counted down to −12 eV, or −17 for Sc 3d, Ge 4s and Ge 4p. A shell may have gaps between its marks, so its centre is a mean and needn't be a level. Weight in a distant band can pull a mark far out, and the centre too.", "Densities of states are of both spins, and are converged to about 5%, except beside narrow peaks and in dips. Those at the Fermi level are averaged over about 0.1 eV, so beside a steep edge they take in its tail.", "The rest of the states lies in shells that aren't named, such as most elements' outer s, or in no orbital, as between the atoms. Most metals' empty p shells aren't projected on, so their neighbours' counts and shares take in part of that weight.", "The d shell of Sc is wide enough to take in part of the neighbours' states, so its weight in the filled states and at the Fermi level can be too high.", "The remaining notes are on the crystal's structure and ground state.", "r²SCAN puts the magnetic metals Cr, Fe and Co too low in energy beside many of their compounds, so one that has been made can seem unstable, most of all where that element is among its competing phases.", "r²SCAN can give a metal moments that are too large, or that the real one lacks, and can choose the wrong order."], "structure": {"cell": {"a": 5.42, "b": 13.832, "c": 5.453}, "sites": [["Sc", "8j", 0.2463, 0.3317, 0], ["Mn", "4a", 0, 0, 0.25], ["Fe", "4b", 0.5, 0, 0.25], ["Ge", "8j", 0.2486, 0.6264, 0]], "relaxed_in": "r²SCAN", "starting_structure": "a calculated one from the Alexandria database"}, "values": {"filled_shells": {"Sc 3d": {"electrons_per_atom": 1.9, "centre_eV": -1.92, "lower_mark_eV": -6.0, "upper_mark_eV": -0.4}, "Mn 3d": {"electrons_per_atom": 5.7, "centre_eV": -2.75, "lower_mark_eV": -4.4, "upper_mark_eV": -0.9}, "Fe 3d": {"electrons_per_atom": 6.7, "centre_eV": -2.62, "lower_mark_eV": -4.3, "upper_mark_eV": -0.7}, "Ge 4s": {"electrons_per_atom": 1.4, "centre_eV": -9.08, "lower_mark_eV": -10.0, "upper_mark_eV": -6.0}, "Ge 4p": {"electrons_per_atom": 3.5, "centre_eV": -2.88, "lower_mark_eV": -4.9, "upper_mark_eV": -0.9}}, "states_at_the_fermi_level_per_eV_per_atom": 0.34, "mean_states_per_eV_per_atom_in_ranges_from_the_fermi_level": {"−1.5 to 0 eV": 0.73, "−0.3 to 0 eV": 0.25, "0 to 0.3 eV": 0.57, "0 to 1.5 eV": 0.63}, "shares_at_the_fermi_level_percent": {"Sc 3d": 58, "Mn 3d": 13, "Fe 3d": 12, "Ge 4p": 9, "the rest": 7}, "states_at_the_fermi_level_per_eV_per_atom_of_its_element": {"Sc 3d": 0.59, "Mn 3d": 0.26, "Fe 3d": 0.25, "Ge 4s": 0.003, "Ge 4p": 0.092}}, "ground_state": {"method": "r²SCAN", "program": "our DFT code", "energy_above_hull_meV_per_atom": 13, "magnetic_order": "antiferromagnetic"}, "notes_on_the_results": {"notes": ["Within 1.5 eV of the Fermi level the density of states, per eV and atom and averaged over about 0.1 eV, is highest (1.09) at −0.85 eV. It stays above half of that from −1.68 to −0.33 eV, which reaches beyond those 1.5 eV. Within 1.5 eV of the Fermi level it is lowest (0.23) at −0.15 eV."]}, "run_times": {"this_property": ["Our DFT code, r²SCAN single point with density of states (24 atoms, 147 k-points, 720-point k-mesh for the density of states, spin-polarised): 1.9 min on 16 vCPUs (AMD EPYC)."]}}